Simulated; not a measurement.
{"formula": "Cu2InAlSeS3", "space_group": "P1", "property": "Seebeck coefficient against doping and temperature", "of": {"carriers": "electrons"}, "method": {"name": "Boltzmann equation at a constant relaxation time, on HSE06's bands with spin–orbit coupling, as our own script fitted them to its levels and r²SCAN's", "program": "The DFT code and BoltzTraP2 26.3.1"}, "notes": ["BoltzTraP2 interpolated the bands from 655 k-points that symmetry leaves distinct, and misses further points near the edges by about 3 meV.", "Each mass is that of one parabolic band with as many electrons and the same conductivity or Seebeck coefficient.", "The values without an axis are for grains of all orientations side by side. In so low a symmetry the axes are the conductivity's principal ones, which are found anew at each doping and temperature.", "While one sign of carrier conducts, the coefficient depends on how the relaxation time changes with energy, and not on its length. The second set of values has scattering in proportion to the density of states, which in doped crystals missed measurements by more, nearly always falling short, and sometimes had the wrong sign.", "The highest power factor is sought among the dopings of 10¹⁷ to 10²¹ per cm³ that give the coefficient the carriers' own sign, and leave the Fermi level within 0.5 eV of the gap.", "Doping only moves the Fermi level in the static crystal's bands, which is crude at 10²¹ per cm³. Phonon drag and polarons are left out, and whether the crystal can be so doped or so heated isn't calculated.", "The remaining notes are on the crystal's structure and ground state.", "r²SCAN puts Cu's and Ag's filled d levels too high, so such a compound's gap is typically 0.6 to 1.1 eV too narrow, and can close."], "caution": "Some of these results are doubtful; see the notes after them.", "structure": {"cell": {"a": 5.475, "b": 5.48, "c": 6.693, "alpha": 113.85, "beta": 114.16, "gamma": 90.2}, "sites": [["Cu", "1a", 0, 0, 0], ["Cu", "1a", 0.2052, 0.7333, 0.4714], ["In", "1a", 0.7319, 0.26, 0.4843], ["Al", "1a", 0.4743, 0.516, 0.9921], ["Se", "1a", 0.5916, 0.1204, 0.7517], ["S", "1a", 0.1283, 0.6495, 0.753], ["S", "1a", 0.3371, 0.392, 0.2228], ["S", "1a", 0.8527, 0.8568, 0.2224]], "relaxed_in": "r²SCAN", "starting_structure": "a calculated one from the Open Quantum Materials Database"}, "values": {"net_doping_per_cm3": [1e+18, 1e+19, 1e+20, 1e+21], "seebeck_coefficient_microvolt_per_K": {"300 K": [-289, -118, -32, null], "600 K": [-380, -193, -63, null], "900 K": [-437, -245, -94, null]}, "seebeck_coefficient_with_scattering_by_density_of_states_microvolt_per_K": {"300 K": [-238, -79, -10, null], "600 K": [-324, -141, -23, null], "900 K": [-376, -185, -39, null]}, "seebeck_coefficient_by_axis_microvolt_per_K": {"best conducting": {"300 K": [-289, -118, -32, null], "600 K": [-380, -193, -64, null], "900 K": [-437, -245, -95, null]}, "second": {"300 K": [-289, -118, -32, null], "600 K": [-380, -193, -64, null], "900 K": [-437, -246, -95, null]}, "third": {"300 K": [-289, -118, -31, null], "600 K": [-380, -192, -62, null], "900 K": [-436, -244, -91, null]}}, "conductivity_over_relaxation_time_1e18_per_ohm_m_s": {"300 K": [0.13, 1.3, 9.7, null], "600 K": [0.12, 1.2, 9.4, null], "900 K": [0.11, 1.1, 9.0, null]}, "conductivity_over_relaxation_time_by_axis_1e18_per_ohm_m_s": {"best conducting": {"300 K": [0.14, 1.3, 10, null], "600 K": [0.13, 1.3, 10, null], "900 K": [0.12, 1.2, 9.6, null]}, "second": {"300 K": [0.14, 1.3, 10, null], "600 K": [0.13, 1.2, 9.8, null], "900 K": [0.12, 1.1, 9.4, null]}, "third": {"300 K": [0.12, 1.2, 8.7, null], "600 K": [0.11, 1.1, 8.5, null], "900 K": [0.1, 1.0, 8.1, null]}}, "fermi_level_above_the_conduction_band_bottom_eV": {"300 K": [-0.02, 0.07, 0.32, null], "600 K": [-0.1, 0.04, 0.32, null], "900 K": [-0.2, -0.01, 0.3, null]}, "conductivity_mass_in_electron_masses": {"300 K": [0.21, 0.22, 0.29, null], "600 K": [0.23, 0.24, 0.3, null], "900 K": [0.25, 0.25, 0.31, null]}, "seebeck_mass_in_electron_masses": {"300 K": [0.2, 0.2, 0.23, null], "600 K": [0.21, 0.21, 0.23, null], "900 K": [0.21, 0.22, 0.24, null]}, "highest_power_factor_over_relaxation_time_1e10_W_per_m_K2_s": {"300 K": 1.8, "600 K": 4.8, "900 K": 8.5}, "doping_at_that_power_factor_per_cm3": {"300 K": 8e+18, "600 K": 2e+19, "900 K": 4e+19}, "seebeck_coefficient_at_that_power_factor_microvolt_per_K": {"300 K": -132, "600 K": -137, "900 K": -138}, "gap_of_these_bands_eV": 1.87}, "ground_state": {"method": "r²SCAN", "program": "dft", "energy_above_hull_meV_per_atom": 25, "magnetic_order": "none"}, "notes_on_the_results": {"notes": ["The bands are r²SCAN's, corrected by a fit to HSE06's own levels at 54 k-points. Near the edges the fit misses a point that is left out of it by about 6 meV, on average.", "The bands have a gap of 1.87 eV, against a gap of 1.02 eV in r²SCAN with spin–orbit coupling.", "Within 0.3 eV of their bottom, the conduction bands have minima at Γ (one valley).", "A null Seebeck coefficient at one doping is where the Fermi level would lie over 0.5 eV beyond the gap, which wasn't calculated."], "on_the_method": {"known_error": "In our only tests with gaps over 1 eV in r²SCAN, on three oxides and TiCoSb, whose gaps reach 2.2 eV, it fell short of all 14 measured coefficients, typically by a third."}}, "run_times": {"this_property": ["r²SCAN+SOC single point with band energies, 8 runs (8 atoms, 72 k-points): from 15 s (bands at 9 k-points) to 75 s (bands at 148 k-points) on 16 vCPUs (AMD EPYC), summing to 5.5 min.", "Gaussian-process model of a hybrid's correction to the bands, 3 runs: 7 to 8 s each on 4 vCPUs (AMD EPYC), summing to 22 s.", "HSE06+SOC single point with band energies, 2 runs (8 atoms, 3×3×3 k-mesh, light settings): 3.2 min (bands at 22 k-points) and 4.6 min (bands at 18 k-points) on 16 vCPUs (AMD EPYC).", "BoltzTraP2, band interpolation and Boltzmann transport (8 atoms, 14 bands, 655 irreducible k-points): 16 s on 4 vCPUs (AMD EPYC).", "BoltzTraP2, band interpolation and search for valleys (8 atoms, 14 bands, 655 irreducible k-points): 14 s on 4 vCPUs (AMD EPYC).", "Together these used 3.6 vCPU-hours."]}}